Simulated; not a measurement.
{"formula": "Y2Co2Ga", "space_group": "Cmmm", "property": "plasma frequency and Fermi velocity", "method": {"name": "r²SCAN", "program": "The DFT code and BoltzTraP2 26.3.1", "known_error": "In our tests on 28 metals, its plasma frequencies missed the measured ones by 13% in the median and were mostly too high, most of all in the magnets Fe and FeSn, at 1.7 and 2.6 times the measured."}, "notes": ["BoltzTraP2 interpolated the bands from 490 irreducible k-points. The sums over the Fermi surface are at 300 K, without spin–orbit coupling. The plasma frequency is Drude's, unscreened. All electrons are taken to have one mean free path λ, which isn't calculated. Correlations that make electrons heavier are left out.", "These are the figures of the magnetic order that is given, and can change much with that order.", "The remaining notes are on the crystal's structure and ground state.", "r²SCAN puts the magnetic metals Cr, Fe and Co too low in energy beside many of their compounds, so one that has been made can seem unstable, most of all where that element is among its competing phases.", "r²SCAN can give a metal moments that are too large, or that the real one lacks, and can choose the wrong order."], "caution": "The crystal's structure or ground state is in some doubt; see the notes after the results.", "structure": {"cell": {"a": 3.755, "b": 13.239, "c": 3.934}, "sites": [["Y", "4i", 0, 0.1296, 0], ["Co", "4j", 0, 0.2945, 0.5], ["Ga", "2c", 0.5, 0, 0.5]], "relaxed_in": "r²SCAN", "starting_structure": "a calculated one from the Alexandria database"}, "values": {"plasma_frequency_eV": 3.03, "rms_fermi_velocity_1e5_m_per_s": 4.1, "resistivity_times_mean_free_path_1e-16_ohm_m2": 23.3, "lowest_plasma_frequency_eV": 2.28, "highest_plasma_frequency_eV": 3.96, "resistivity_times_mean_free_path_along_best_axis_1e-16_ohm_m2": 14.6, "resistivity_times_mean_free_path_along_worst_axis_1e-16_ohm_m2": 36.1}, "ground_state": {"method": "r²SCAN", "program": "dft", "energy_above_hull_meV_per_atom": 76, "magnetic_order": "antiferromagnetic"}, "notes_on_the_results": {"notes": ["The plasma frequency is 3.96 eV along a, 2.58 along c and 2.28 along b, with a root mean square of 3.03. On their own k-mesh, these sums have 0.41 states per eV and atom at the Fermi level.", "The resistivity times λ is 14.6 × 10⁻¹⁶ Ω m² along a, 30.9 along c and 36.1 along b, with a harmonic mean of 23.3.", "The remaining notes are on the crystal's structure and ground state.", "Another structure of this formula, one from the Materials Project in space group Immm, lies 5 meV per atom below the crystal."]}, "run_times": {"this_property": ["r²SCAN single point with band energies, 5 runs (10 atoms, 540 k-points, spin-polarised): from 22 s (bands at 320 k-points) to 51 s (bands at 490 k-points) on 16 vCPUs, summing to 2.9 min.", "BoltzTraP2, band interpolation and Boltzmann transport, 3 runs (10 atoms, 12 bands): from 5 s (81 irreducible k-points) to 7 s (490 irreducible k-points) on 4 vCPUs (Intel Xeon), summing to 17 s.", "Together these used 48 vCPU-minutes."]}}